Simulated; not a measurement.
{"formula": "C16H14OS", "space_group": "Pc", "property": "band gap under pressure", "method": {"name": "r²SCAN+rVV10, from cells of slightly less and more volume with the shape and atoms relaxed, at 0 K", "program": "dft", "known_error": "In our tests of r²SCAN on nine mostly stiff crystals without moments, the gap's dE/d ln V was on average 1.0 eV from the measured one and its dE/dP 7 meV per GPa, though a soft crystal's error per GPa can be many times that."}, "notes": ["Its molecules, chains or layers are only weakly bound to one another, so the modulus, and any slope per GPa, is rough.", "The remaining notes are on the crystal's structure and ground state.", "In a crystal of molecules, the gap in r²SCAN+rVV10 was typically 35 to 45% narrower than by G₀W₀ in our tests."], "caution": "Some of these results are doubtful; see the notes after them.", "structure": {"cell": {"a": 7.876, "b": 10.598, "c": 7.823, "beta": 111.31}, "sites": [["C", "2a", 0, 0.0202, 0], ["C", "2a", 0.05, 0.3766, 0.6066], ["C", "2a", 0.0631, 0.2544, 0.1853], ["C", "2a", 0.1766, 0.0665, 0.0853], ["C", "2a", 0.2107, 0.1827, 0.1805], ["C", "2a", 0.3399, 0.3294, 0.8329], ["C", "2a", 0.4011, 0.2131, 0.2578], ["C", "2a", 0.4672, 0.3316, 0.3667], ["C", "2a", 0.5043, 0.1231, 0.2184], ["C", "2a", 0.6705, 0.347, 0.4486], ["C", "2a", 0.7593, 0.4402, 0.386], ["C", "2a", 0.776, 0.2698, 0.5918], ["C", "2a", 0.8566, 0.0925, 0.0092], ["C", "2a", 0.8879, 0.2094, 0.0993], ["C", "2a", 0.9464, 0.4557, 0.4647], ["C", "2a", 0.9645, 0.2828, 0.6712], ["H", "2a", 0.0408, 0.2206, 0.7822], ["H", "2a", 0.0863, 0.3449, 0.2542], ["H", "2a", 0.3338, 0.2278, 0.8065], ["H", "2a", 0.2946, 0.3487, 0.9468], ["H", "2a", 0.4062, 0.4126, 0.2787], ["H", "2a", 0.4099, 0.3341, 0.4755], ["H", "2a", 0.4795, 0.3622, 0.8679], ["H", "2a", 0.6508, 0.1222, 0.2589], ["H", "2a", 0.6816, 0.5021, 0.2742], ["H", "2a", 0.7105, 0.1971, 0.644], ["H", "2a", 0.7178, 0.0586, 0.9448], ["H", "2a", 0.7738, 0.2656, 0.102], ["H", "2a", 0.9762, 0.0694, 0.4283], ["H", "2a", 1.0138, 0.4706, 0.9172], ["O", "2a", 0.2332, 0.3983, 0.6737], ["S", "2a", 0.3787, -0.001, 0.0897]], "relaxed_in": "r²SCAN+rVV10", "starting_structure": "a measured one from the Crystallography Open Database"}, "values": {"gap_slope_with_pressure_meV_per_GPa": -97.3, "gap_slope_with_log_volume_eV": 1.11, "least_direct_gap_slope_with_log_volume_eV": 0.74, "hydrostatic_bulk_modulus_GPa": 11.4}, "ground_state": {"method": "r²SCAN+rVV10", "program": "dft", "energy_above_hull_meV_per_atom": 166, "band_gap_eV": 3.53, "magnetic_order": "none"}, "notes_on_the_results": {"notes": ["With 2% less and more volume (steps of 0.02 in ln V), and the shape and atoms relaxed, the pressure changes by +0.25 and −0.21 GPa, which is a bulk modulus of 11.4 GPa. Each 1% of volume changes a by 0.37%, b by 0.32% and c by 0.39%, and the angles too.", "The r²SCAN+rVV10 gap changes by −23 meV when squeezed and by +21 meV when stretched, so dE/d ln V is 1.11 eV and dE/dP is −97.3 meV per GPa.", "The least direct gap changes by −15 meV when squeezed and by +14 meV when stretched, so its dE/d ln V is 0.74 eV and its dE/dP is −64.5 meV per GPa.", "Its elastic constants didn't settle whether the structure is mechanically stable, and these results are for it with its symmetry kept.", "A slope of under 1 eV in the volume is within the method's error, so even its sign is unsure.", "The remaining notes are on the crystal's structure and ground state.", "Its volume ends 7% smaller than in the measured structure from which it began. The calculation leaves out thermal and zero-point expansion."]}, "run_times": {"this_property": ["r²SCAN+rVV10 relaxation in a fixed cell, 9 runs (64 atoms, 60 k-points): from 41 s (1 step) to 2.9 min (9 steps) on 16 vCPUs (Intel Xeon), summing to 15 min.", "r²SCAN+rVV10 single point with band energies, 3 runs (64 atoms, bands at 76 k-points): from 42 s to 76 s (both of those: 20 k-points) on 16 vCPUs (Intel Xeon), summing to 2.9 min.", "Together these used 4.8 vCPU-hours."]}}